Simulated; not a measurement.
{"formula": "Pd5TlAs", "space_group": "P4/mmm", "property": "surface energy and work function", "of": {"face": "(1 0 1)", "terminations": ["Pd, with Pd at 0.73 Å and Pd at 1.03 Å beneath it as cut", "Pd, with Pd at 0.30 Å and TlAs at 1.03 Å beneath it as cut"]}, "method": {"name": "r²SCAN on a slab", "program": "dft", "known_error": "In our r²SCAN tests, work functions were 0.2 eV too low on average and up to 0.7 (37 faces of 16 crystals), and five elements' mean surface energies within 21% of measurement; compounds' are untested."}, "notes": ["The surface stress is rough: in our test on one face of a metal, it went from 0.8 to 1.9 N/m with the mesh and the thickness.", "The cut breaks 27.3 Pd–Pd (2.85 to 2.95 Å), 12.1 Pd–Tl (2.85 to 2.90 Å) and 6.1 Pd–As (2.50 Å) bonds per nm², for the two new faces together.", "The slab's two sides differ, so its energy and stress are their means, and any pair of numbers is in the order of the terminations.", "The slab is bare and stoichiometric. A learned potential (PET-OMat) chose its cut and starting positions, from which r²SCAN relaxed it, with its middle held. A reconstruction may have been missed, and no other thickness was tried.", "The values leave out spin–orbit coupling."], "values": {"mean_surface_energy_J_per_m2": 1.27, "work_function_eV": [4.38, 4.43], "mean_tensile_surface_stress_averaged_over_directions_N_per_m": 0.7, "outer_atoms_move_out_from_slab_middle_A": [{"Pd": -0.22}, {"Pd": -0.21}]}, "structure": {"cell": {"a": 4.03, "c": 7.114}, "sites": [["Pd", "1a", 0, 0, 0], ["Pd", "4i", 0, 0.5, 0.2928], ["Tl", "1c", 0.5, 0.5, 0], ["As", "1b", 0, 0, 0.5]], "relaxed_in": "r²SCAN", "starting_structure": "a calculated one from the Materials Project", "slab": {"atoms": 28, "thickness_A": 14.0, "surface_cell": {"a": 4.03, "b": 8.18, "gamma": 90.0}}}, "ground_state": {"method": "r²SCAN", "program": "dft", "energy_above_hull_meV_per_atom": 0, "magnetic_order": "none"}, "notes_on_the_results": {"notes": ["Another cut of this face gives 1.26 J/m²."]}, "run_times": {"this_property": ["The learned potential PET-OMat, first guess at the structure, which DFT may not use (7 atoms): 7 s on 4 vCPUs (Intel Xeon).", "The learned potential PET-OMat, screening and relaxations of candidate slabs, 4 runs (at most 112 atoms): from 39 s (1 face) to 3.8 min (13 faces) on 16 vCPUs (AMD EPYC), summing to 6.4 min.", "r²SCAN relaxation in a fixed cell, 5 runs (cell with vacuum): from 25 s (28 atoms, 49 k-points, 4 steps) to 1.9 min (56 atoms, 25 k-points, 5 steps) on 16 vCPUs (AMD EPYC), summing to 5.2 min.", "r²SCAN single point, 8 runs: from 23 s (14 atoms, 10×10×10 k-mesh) to 1.8 min (56 atoms, 49 k-points, cell with vacuum) on 16 vCPUs (AMD EPYC), summing to 7.4 min.", "r²SCAN single point, 2 runs (7 atoms): 48 s (1,904 k-points) and 69 s (1,862 k-points) on 4 vCPUs (AMD EPYC).", "Together these used 5.2 vCPU-hours.", "These runs were for 5 cuts of its faces together."]}}